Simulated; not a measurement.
{"property": "core-level binding energies and their shifts (XPS)", "surface": "hydroxylated monoclinic ZrO₂(-111), with 4.5 bridging OH per nm²", "species": "What this step leaves on the surface.", "step": "Co-reactant's ligand exchange, on hydroxylated monoclinic ZrO₂(-111), with 4.5 bridging OH per nm²: first ZrCp(NMe₂)₃ binds at O–H and loses NMe₂ as HNMe₂; then the grafted group loses NMe₂ as HNMe₂ to another O–H; and in this step H₂O replaces the grafted group's NMe₂ with OH, releasing HNMe₂", "equation": "(O)₂Zr(C₅H₅)(NMe₂)* + H₂O → (O)₂Zr(C₅H₅)(OH)* + HNMe₂", "notation": "A star marks what is bound to the surface. The atoms before a grafted atom count the surface's hydrogens that its ligands have taken, and it may be bonded to more. Cp is cyclopentadienyl and NMe₂ is dimethylamido.", "molecules": ["ZrCp(NMe₂)₃, (cyclopentadienyl)tris(dimethylamido)zirconium", "H₂O, water", "HNMe₂, dimethylamine"], "structure_from": "r²SCAN+rVV10 in our DFT code relaxed it, after a search with a learned potential. In that functional the step's energy is -0.66 eV, where a negative one is downhill. That doesn't show that the step occurs, and the product may have lower forms.", "series": ["Core levels after a step on several surfaces: first ZrCp(NMe₂)₃ binds at X–H and loses NMe₂ as HNMe₂; then the grafted group loses NMe₂ as HNMe₂ to another X–H; and in this step H₂O replaces the grafted group's NMe₂ with OH, releasing HNMe₂, changing the surface", "Core levels after a step on hydroxylated monoclinic ZrO₂(-111), with 4.5 bridging OH per nm²: first a precursor of Zr binds at O–H and loses NMe₂ as HNMe₂; then the grafted group loses NMe₂ as HNMe₂ to another O–H; and in this step H₂O replaces the grafted group's NMe₂ with OH, releasing HNMe₂, changing the rest of the precursor", "Core levels after a step on hydroxylated monoclinic ZrO₂(-111), with 4.5 bridging OH per nm²: H₂O replaces one NMe₂ of grafted ZrCp(NMe₂)₃, changing the number of ligands lost to the surface before"], "slab": "The slab was cut from the bulk crystal, with 3 trilayers, of which the lowest is held. Water was split on it, at places that were sought with the learned potential PET-MAD and ranked in r²SCAN+rVV10. Its back has the same ending, which is held too. Here its cell has 79 O, 37 Zr, 16 H and 5 C in all, on 1.33 nm², which makes 0.75 of the added species per nm². Every OH bridges two Zr, whereas half of those on the like face of HfO₂ are terminal, so the two differ in their sites as well as their cation.", "definition": "A binding energy is the energy that takes one electron out of that atom's core shell, with the other electrons relaxed and the nuclei held, as in the main line of an X-ray photoelectron spectrum (XPS). It counts from the clean face's vacuum level, with the substrate's own lines held where they are on the clean face, as spectra are aligned in practice. A measured spectrum counts from the sample's Fermi level, and so lies several eV lower, so it's the distances between the lines here, the substrate's included, that compare with one. A shift is this line less the other, so that a positive one is a higher binding energy. Its initial-state part is the change in the depth of the shell's Kohn–Sham level without a hole, and its final-state part is the rest, which is negative where the hole is better screened. Satellites, multiplets and vibrations are left out.", "method": "Plane-wave PAW DFT in VASP 6.6.1, in r²SCAN, HSE06 and PBEsol, all on that one structure, with a cutoff of 450 eV, real-space projectors, Gaussian smearing of 0.05 eV, the Γ point, and the Coulomb kernel cut off across the vacuum. The PAW files are O, Zr_sv, H and C. Each energy is the difference of two self-consistent total energies, with and without the hole (ΔSCF). The hole is spherical and has no spin, and the rest of the core is frozen. The runs have no spin. The electron leaves the slab. Our own classical correction turns the thin slab, with a hole in every cell, into a thick solid with one hole. It treats the hole as a charge in a layered dielectric (after Komsa and Pasquarello, Phys. Rev. Lett. 110, 095505, 2013), whose permittivity is the slab's own answer to a field in r²SCAN. With a hole the bands' fillings are held, with few or no empty bands, so VASP's warnings of too few bands and of their order are expected. The energy is minimised until a step gains under 3 meV, or for at most 16 steps (twice, if those still gain over 30), in PBEsol from the ground state's orbitals, and then in each other functional from the last one's. That aims at the state which grows out of the ground state, though where the hole pulls an empty level down, electrons can drift into it. Charges are Bader's, from critic2, and count the hole's own. They're only a rough guide to a shift, since a hole makes its atom's basin swell, and the border between two atoms of one element moves easily. So a species' gain of Bader electrons overstates what the hole draws from the slab, most of all where its atom is bonded to the surface. A bond here is a distance within about 0.4 Å of the sum of two covalent radii.", "scale": "The calculation gives only differences, so each functional is made to match one measured line of each element, which no shift depends on: Zr 3d5/2 at 178.8 eV from the Fermi level in zirconium (as given by the X-Ray Data Booklet), with HSE06 made to match r²SCAN on ZrCl4 gas instead; O 1s at 539.9 eV in H2O gas (as given by Ozaki et al., 2016); C 1s at 290.84 eV in CH4 gas (as given by Wang and Chong, 2025). ", "known_errors": "Our lab check was on OH, water and small molecules on oxides, half of them on TiO₂. r²SCAN missed 14 measured shifts between two lines of one element in one sample by 0.30 eV on average, or 11% of their mean size (HSE06 by 0.31 eV and PBEsol by 0.29 eV), and by 1.1 at most, and had the right sign in 14 of the 14 of 0.2 eV or more. It missed 4 distances between lines of unlike elements by 0.34 eV on average, or 0.16% (HSE06 by 0.26 eV and PBEsol by 0.53 eV), and by 0.5 at most. That met our own marks. It had no case like this one, with such a species on this sort of substrate, so these values' errors may be larger. A transition metal's own line in a compound is less sure: r²SCAN missed 6 measured shifts of Ti, Cr, Fe and Co between gases by 0.45 eV on average, or 18% (HSE06 by 0.30 eV). The scale of Zr is set in a metallic crystal, and carries over to other materials less well. On such scales r²SCAN's binding energies of gases were off from measurements by -0.1 to +0.1 eV for Sn, -1.2 to -0.3 eV for Ti, -1.1 to -0.3 eV for Cr, +0.3 to +0.4 eV for Fe and +0.2 to +0.9 eV for Co (at most 0.3%), and no other element was tested. A distance between such a line and another element's has that error too, and shifts between like compounds should be surer. On the molecules by which we chose the PAW files, r²SCAN's shifts differed on average from those of all-electron PySCF, whose whole core relaxes, by 0.05 eV for Zr (2%; 4 molecules; 0.05 eV in the final-state part alone), 0.03 eV for O (2%; 8 molecules; 0.05 eV in the final-state part alone) and 0.05 eV for C (1%; 10 molecules; 0.03 eV in the final-state part alone). In tests on a few insulators and semiconductors, a line moved by 0.03 eV on average and 0.16 at most with the holes twice as far apart, at the same coverage (21 holes, in PBEsol); by 0.03 eV on average and 0.10 at most with a thicker slab (9 holes, in PBEsol); by 0.01 eV on average and 0.08 at most with a finer k-mesh (15 holes, in PBEsol); by 0.03 eV on average and 0.13 at most with a cutoff of 600 eV and exact projectors (9 holes, in r²SCAN). Between our thin slabs of one compound, the distance of the substrate's own lines from each other varies by up to about 0.4 eV (0.7 in SrTiO₃). No shift of a surface species from a free molecule was checked against measurements, and such a one also has the error of the face's vacuum level. The lines are for this coverage, and include the field of the species in the other cells. In three PBEsol tests outside metals, a quarter of the coverage moved a line by 0.14 to 0.37 eV, or 14 to 27% of the species' change to the vacuum level. A line also depends on its structure: bonds 0.02 Å shorter moved one molecule's Hf 4f by 0.22 eV.", "not_calculated": "The lines of 1 further sort of atom in or beside the species.", "substrate": {"about": "Its own lines are of a hole on one atom near the clean slab's middle, which is only 5 Å under its outermost atoms, moved by their initial-state shifts to the mean of that element's atoms there.", "binding_energy_eV": {"Zr 3d5/2": {"r²SCAN": 186.1, "HSE06": 186.12, "PBEsol": 185.78}, "O 1s": {"r²SCAN": 534.66, "HSE06": 534.63, "PBEsol": 534.83}}, "standard_deviation_of_those_atoms'_levels_in_r²SCAN_eV": {"Zr": 0.05, "O": 0.22}, "electronic_permittivity_in_the_slab's_middle_in_r²SCAN": 4.9, "change_of_the_vacuum_level_from_the_clean_face's_in_r²SCAN_eV": 0.04}, "lines": [{"line": "Zr 3d5/2", "atom": "Zr1", "which_is": "Zr in C5H6OZr, bonded to O and 5 C, and to 3 O of the surface", "atoms_like_it_with_itself": 1, "bond_lengths_ang": {"O": [2.18], "C": [2.53, 2.54, 2.55, 2.58, 2.59], "surface O": [1.92, 2.08, 2.25]}, "height_over_the_clean_face's_outermost_heavy_atom_ang": 0.8, "binding_energy_eV": {"r²SCAN": 185.85, "HSE06": 185.8, "PBEsol": 185.58}, "shifts": [{"from": "the substrate's own line", "eV": {"r²SCAN": -0.25, "HSE06": -0.32, "PBEsol": -0.2}, "initial-state_part_in_r²SCAN_eV": -0.27, "final-state_part_in_r²SCAN_eV": 0.02}, {"from": "free ZrCp(NMe2)3's Zr bonded to 3 N and 5 C", "eV": {"r²SCAN": 0.39, "HSE06": 0.41, "PBEsol": 0.39}, "initial-state_part_in_r²SCAN_eV": 1.11, "final-state_part_in_r²SCAN_eV": -0.72}], "in_r²SCAN": {"bader_charge_without_and_with_the_hole_e": [2.45, 2.42], "species'_gain_of_bader_electrons_with_the_hole": 0.56, "correction_for_the_hole's_images_already_included_eV": 2.62}}, {"line": "O 1s", "atom": "O2", "which_is": "O in C5H6OZr, bonded to H and Zr, and to Zr of the surface", "atoms_like_it_with_itself": 1, "bond_lengths_ang": {"H": [0.96], "Zr": [2.18], "surface Zr": [2.19]}, "height_over_the_clean_face's_outermost_heavy_atom_ang": 0.7, "binding_energy_eV": {"r²SCAN": 535.82, "HSE06": 535.82, "PBEsol": 535.87}, "shifts": [{"from": "the substrate's own line", "eV": {"r²SCAN": 1.16, "HSE06": 1.19, "PBEsol": 1.04}, "initial-state_part_in_r²SCAN_eV": 0.16, "final-state_part_in_r²SCAN_eV": 1.0}, {"from": "free H2O's O bonded to 2 H", "eV": {"r²SCAN": -4.08, "HSE06": -4.08, "PBEsol": -4.03}, "initial-state_part_in_r²SCAN_eV": -0.62, "final-state_part_in_r²SCAN_eV": -3.46}], "in_r²SCAN": {"bader_charge_without_and_with_the_hole_e": [-1.32, -0.84], "species'_gain_of_bader_electrons_with_the_hole": 0.25, "correction_for_the_hole's_images_already_included_eV": 2.53}}, {"line": "C 1s", "atom": "C3", "which_is": "C in C5H6OZr, bonded to H, 2 C and Zr", "atoms_like_it_with_itself": 5, "bond_lengths_ang": {"H": [1.08], "C": [1.41, 1.42], "Zr": [2.59]}, "height_over_the_clean_face's_outermost_heavy_atom_ang": 2.8, "binding_energy_eV": {"r²SCAN": 289.25, "HSE06": 289.37, "PBEsol": 289.32}, "shifts": [{"from": "free ZrCp(NMe2)3's C bonded to H, 2 C and Zr", "eV": {"r²SCAN": -0.58, "HSE06": -0.58, "PBEsol": -0.58}, "initial-state_part_in_r²SCAN_eV": 0.24, "final-state_part_in_r²SCAN_eV": -0.82}], "in_r²SCAN": {"bader_charge_without_and_with_the_hole_e": [-0.19, -1.27], "species'_gain_of_bader_electrons_with_the_hole": 0.21, "range_of_the_like_atoms'_initial-state_shifts_from_this_one_eV": [-0.02, 0.05], "correction_for_the_hole's_images_already_included_eV": 2.85}}, {"line": "Zr 3d5/2", "atom": "Zr4", "which_is": "surface Zr bonded to 6 O, and to O of the species", "atoms_like_it_with_itself": 1, "bond_lengths_ang": {"O": [2.06, 2.09, 2.18, 2.18, 2.26, 2.27], "species O": [2.19]}, "height_over_the_clean_face's_outermost_heavy_atom_ang": -1.5, "binding_energy_eV": {"r²SCAN": 186.15, "HSE06": 186.18, "PBEsol": 185.82}, "shifts": [{"from": "the substrate's own line", "eV": {"r²SCAN": 0.05, "HSE06": 0.05, "PBEsol": 0.04}, "initial-state_part_in_r²SCAN_eV": -0.03, "final-state_part_in_r²SCAN_eV": 0.08}], "in_r²SCAN": {"bader_charge_without_and_with_the_hole_e": [2.67, 2.71], "correction_for_the_hole's_images_already_included_eV": 2.32}}, {"line": "O 1s", "atom": "O5", "which_is": "surface O bonded to 3 Zr, and to Zr of the species", "atoms_like_it_with_itself": 1, "bond_lengths_ang": {"Zr": [2.14, 2.26, 2.35], "species Zr": [2.25]}, "height_over_the_clean_face's_outermost_heavy_atom_ang": -0.7, "binding_energy_eV": {"r²SCAN": 534.66, "HSE06": 534.68, "PBEsol": 534.85}, "shifts": [{"from": "the substrate's own line", "eV": {"r²SCAN": 0.0, "HSE06": 0.05, "PBEsol": 0.02}, "initial-state_part_in_r²SCAN_eV": 0.04, "final-state_part_in_r²SCAN_eV": -0.04}], "in_r²SCAN": {"bader_charge_without_and_with_the_hole_e": [-1.35, -0.84], "correction_for_the_hole's_images_already_included_eV": 2.39}}, {"line": "O 1s", "atom": "O6", "which_is": "surface O bonded to 2 Zr, and to Zr of the species", "atoms_like_it_with_itself": 1, "bond_lengths_ang": {"Zr": [2.13, 2.19], "species Zr": [2.08]}, "height_over_the_clean_face's_outermost_heavy_atom_ang": -0.4, "binding_energy_eV": {"r²SCAN": 534.34, "HSE06": 534.32, "PBEsol": 534.53}, "shifts": [{"from": "the substrate's own line", "eV": {"r²SCAN": -0.32, "HSE06": -0.31, "PBEsol": -0.3}, "initial-state_part_in_r²SCAN_eV": -0.27, "final-state_part_in_r²SCAN_eV": -0.05}], "in_r²SCAN": {"bader_charge_without_and_with_the_hole_e": [-1.31, -0.81], "correction_for_the_hole's_images_already_included_eV": 2.43}}, {"line": "O 1s", "atom": "O7", "which_is": "surface O bonded to Zr, and to Zr of the species", "atoms_like_it_with_itself": 1, "bond_lengths_ang": {"Zr": [2.03], "species Zr": [1.92]}, "height_over_the_clean_face's_outermost_heavy_atom_ang": 0.3, "binding_energy_eV": {"r²SCAN": 534.0, "HSE06": 533.92, "PBEsol": 534.19}, "shifts": [{"from": "the substrate's own line", "eV": {"r²SCAN": -0.67, "HSE06": -0.71, "PBEsol": -0.64}, "initial-state_part_in_r²SCAN_eV": -0.61, "final-state_part_in_r²SCAN_eV": -0.06}], "in_r²SCAN": {"bader_charge_without_and_with_the_hole_e": [-1.22, -0.76], "correction_for_the_hole's_images_already_included_eV": 2.51}}], "agreement_of_the_functionals": {"shifts_whose_sign_they_agree_on": 7, "shifts_whose_sign_they_disagree_on": 0, "other_shifts_within_0.1_eV_of_zero_in_one_or_more": 2, "their_mean_span": "0.05 eV, or 7% of the shifts' mean size"}, "clean_face's_top_atoms'_binding_energies_in_r²SCAN_eV": ["O bonded to H and 2 Zr, 0.0 Å deep: 535.68", "O bonded to H and 2 Zr, 0.3 Å deep: 536.22", "Zr bonded to 7 O, 1.2 Å deep: 186.55", "O bonded to 3 Zr, 1.2 Å deep: 534.07", "Zr bonded to 6 O, 1.7 Å deep: 185.88", "O bonded to 4 Zr, 2.6 Å deep: 534.58", "Zr bonded to 7 O, 2.0 Å deep: 186.24", "O bonded to 3 Zr, 1.8 Å deep: 534.34", "O bonded to 3 Zr, 2.8 Å deep: 534.17"], "structure": {"about": "In Å, with z along the outward normal. The atoms with lines are numbered, and the rest of the species and the slab's nearest atoms follow.", "cell_ang": [[11.97, 0.0, 0.0], [-4.981, 11.115, 0.0], [0.0, 0.0, 24.0]], "atoms": ["Zr1 0.00 0.00 0.00", "O2 2.15 0.34 -0.13", "C3 0.27 -1.61 2.01", "Zr4 2.43 0.14 -2.30", "O5 0.95 -1.38 -1.51", "O6 -1.66 -0.53 -1.14", "O7 -0.20 1.86 -0.46", "C -1.11 -1.56 1.74", "C -1.56 -0.24 1.99", "C -0.46 0.52 2.44", "C 0.68 -0.32 2.44", "H -1.72 -2.37 1.38", "H -2.57 0.12 1.86", "H -0.47 1.57 2.69", "H 1.68 -0.03 2.70", "H 0.92 -2.47 1.90", "H 2.37 1.25 0.09", "Zr -0.13 2.51 -2.39", "O 4.40 0.70 -2.54", "O 2.37 -0.32 -4.34", "Zr -0.73 -1.43 -2.83", "O 3.56 -1.71 -2.05", "O 2.04 2.25 -1.97", "Zr -3.48 0.30 -2.02", "O 0.34 0.56 -3.09", "Zr 2.12 -3.35 -2.02", "H -0.27 -3.09 -0.36", "O -2.45 -0.48 -3.65", "O 0.51 -3.21 -3.40", "O 0.20 -3.84 -0.75", "O -2.14 1.91 -2.38", "O -1.91 -3.06 -2.51", "O -4.32 -1.72 -2.00", "O 4.56 3.08 -1.09", "O -1.21 4.34 -2.18", "Zr 5.56 -1.13 -2.46", "Zr 0.64 0.66 -5.21"]}, "run_times": ["the ground state of a slab in VASP, in PBEsol and then r²SCAN and then HSE06, with its answer to a field (137 atoms): 3,290 s on 16 vCPUs (AMD EPYC).", "a core hole of a slab in VASP, in PBEsol and then r²SCAN and then HSE06, 7 runs (137 atoms): 1,597 to 2,275 s each on 16 vCPUs (AMD EPYC, Intel Xeon)."]}